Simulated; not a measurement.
{"formula": "Fe4Rh5Au", "space_group": "P4/mmm", "property": "electric field gradients and quadrupole couplings", "method": {"name": "r²SCAN", "program": "dft", "known_error": "These runs use the DFT code's usual PAW data, as the ground state did."}, "notes": ["The gradients are for atoms at rest. Vzz is the tensor's principal value of largest size. A coupling is the size of eQVzz/h, for the isotope's tabulated quadrupole moment Q (Stone, IAEA, INDC(NDS)-0833, 2021). A site's number counts its element's sites in the structure's order.", "Spin–orbit coupling is left out, which can move the gradients at and beside Au. In our tests it moved some heavy elements' by next to nothing, and Bi's in Bi₂Se₃ by over half.", "The gradients are those of the magnetic state, whose order, uneven filling of the orbitals or slight distortion can give a site a gradient or an asymmetry that the structure's symmetry forbids. Where it makes a site's atoms differ, the largest is given. An NQR line leaves out the hyperfine field of that order, which would split it.", "The remaining notes are on the crystal's structure and ground state.", "r²SCAN puts the magnetic metals Cr, Fe and Co too low in energy beside many of their compounds, so one that has been made can seem unstable, most of all where that element is among its competing phases.", "The magnetic orders were compared without spin–orbit coupling, which is strong on Rh, and can change which is lowest.", "r²SCAN can give a metal moments that are too large, or that the real one lacks, and can choose the wrong order."], "caution": "Some of these results are doubtful; see the notes after them.", "structure": {"cell": {"a": 2.999, "c": 15.49}, "sites": [["Fe", "2g", 0, 0, 0.0974], ["Fe", "2g", 0, 0, 0.2926], ["Rh", "1c", 0.5, 0.5, 0], ["Rh", "2h", 0.5, 0.5, 0.1918], ["Rh", "2h", 0.5, 0.5, 0.3788], ["Au", "1b", 0, 0, 0.5]], "relaxed_in": "r²SCAN", "starting_structure": "a calculated one from the Alexandria database"}, "values": {"sites": {"Fe1": {"Vzz_1e21_V_per_m2": -0.15, "asymmetry": 0.0}, "Fe2": {"Vzz_1e21_V_per_m2": 2.69, "asymmetry": 0.0}, "Rh1": {"Vzz_1e21_V_per_m2": -1.2, "asymmetry": 0.0}, "Rh2": {"Vzz_1e21_V_per_m2": -0.62, "asymmetry": 0.0}, "Rh3": {"Vzz_1e21_V_per_m2": 0.93, "asymmetry": 0.0}, "Au": {"Vzz_1e21_V_per_m2": 2.39, "asymmetry": 0.0, "Vzz_axis": "along c", "isotope": "197Au", "quadrupole_coupling_size_MHz": 31.6, "highest_NQR_line_MHz": 15.8}}}, "ground_state": {"method": "r²SCAN", "program": "dft", "energy_above_hull_meV_per_atom": 1, "magnetic_order": "ferromagnetic"}, "notes_on_the_results": {"notes": ["At Au, a coarser mesh of k-points changes the gradient by 9%.", "By Löwdin's projections in the DFT code, Au's d orbitals hold 9.71 electrons, and dxy + dx²−y² − (dxz + dyz)/2 − dz² is +0.02, with z along the axis of Vzz. These counts move charge from anions to cations, so they compare only between sites with like neighbours, and to about 0.03 electron. A positive imbalance makes Vzz more positive, but uneven p orbitals, which aren't counted, often outweigh it.", "The gradient at Au is less sure than the known error says. Those of linear gold(I) were 11 to 38% too small, and those of square-planar gold(III) up to 1.9 mm/s off, most of all where the measured one is near zero.", "At Fe1, Fe2, Rh1, Rh2 and Rh3, a coarser mesh of k-points may change the gradient by up to a quarter, or by 0.04 × 10²¹ V/m² where it is small.", "The remaining notes are on the crystal's structure and ground state.", "The crystal's relaxation moved far from the starting structure."]}, "run_times": {"this_property": ["r²SCAN single point with electric field gradients (10 atoms, 2,888 k-points, spin-polarised): 2.0 min on 16 vCPUs (Intel Xeon).", "r²SCAN single point with electric field gradients on a coarser k-mesh as a check (10 atoms, 1,350 k-points, spin-polarised): 5.8 min on 4 vCPUs (Intel Xeon).", "r²SCAN single point (10 atoms, 676 k-points, spin-polarised): 78 s on 16 vCPUs (Intel Xeon).", "Together these used 77 vCPU-minutes."]}}